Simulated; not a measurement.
{"formula": "Zr3AlC2", "space_group": "P6_3/mmc", "property": "dilute substitutional solute", "of": {"solute": "Cr"}, "method": {"name": "r²SCAN supercell, relaxed in a fixed cell and corrected for its strain", "program": "dft", "known_error": "In pure non-magnetic metals, plain r²SCAN missed 22 measured heats of solution by 0.13 eV on average and up to 0.5, 32 changes of volume by 0.6 Å³ and up to 3.8, with transition metals' the worst, and 18 bindings with a vacancy by 0.07 eV and up to 0.2, and all three heats at saturation were 0.3 to 0.7 eV too high; no compound was checked."}, "notes": ["One atom of Cr took the place of one of Al or C or Zr in a supercell of 108 atoms that repeats every 10.0 Å, and the atoms were relaxed in the fixed cell. Each of four unlike sites was calculated.", "An element's sites are numbered in the order in which the structure lists them."], "caution": "Some of these results are doubtful; see the notes after them.", "structure": {"cell": {"a": 3.335, "c": 19.938}, "sites": [["Zr", "2a", 0, 0, 0], ["Zr", "4f", "1/3", "2/3", 0.1304], ["Al", "2b", 0, 0, 0.25], ["C", "4f", "1/3", "2/3", 0.5709]], "relaxed_in": "r²SCAN", "starting_structure": "a calculated one from the Open Quantum Materials Database"}, "values": {"heat_of_solution_from_its_element_eV": null, "heat_of_solution_at_saturation_eV": null, "change_of_volume_Å3_per_solute_atom": null}, "ground_state": {"method": "r²SCAN", "program": "dft", "energy_above_hull_meV_per_atom": 18, "magnetic_order": "none"}, "notes_on_the_results": {"notes": ["With the Cr on C, a check fails. Of the 79 atoms over 5.2 Å away, it moves 2 by more than the 0.5 Å that is allowed. The largest such move is Al's 0.74 Å, so the supercell may be too small for it, or the crystal unstable. So the numbers below are only as calculated, and none counts as a value.", "Its heat of solution on Al is 1.25 eV, counted from antiferromagnetic bcc Cr (space group Im-3m). That is for the growth of the host that favours the solute most, with a chemical potential, counted from the element at 0 K, of −0.73 eV for Al, in equilibrium with solid Zr₆Al₇ (structure by analogy) and solid ZrAl₂ from the Materials Project. The heat would be 1.44 eV on C, 1.82 eV on Zr2 and 3.09 eV on Zr1, in the growth that favours each. None of the compounds of Cr that were calculated would form first in that growth, so the heat at saturation is the same. The higher the heat at saturation, the less dissolves. r²SCAN puts the magnetic metal Cr too low in energy beside many of its compounds, so a heat that is counted from it may be some tenths of an eV too high, above all where the solute loses its moment.", "With the Cr on Al, relaxing moves the nearest atoms: 6 Zr by 0.02 Å outwards; 6 Al by 0.10 Å inwards. The Cr stays on the site, and as nearest neighbours has 6 Zr at 3.09 Å and 6 Al at 3.24 Å. By the cell's stress and the host's bulk modulus, each atom of Cr would swell the crystal by 0.5 Å³, or 3% of a mean atom's volume. The Cr has a moment of 3.97 μB. A real solute's may fluctuate or be screened, which this calculation can't show, and its size and heat depend on it. The cell has a net moment of 4.63 μB, along the solute's.", "On Zr2 the Cr would change the volume by −9.2 Å³, has a moment of 2.16 μB, and has 3 C at 2.13 Å. On Zr1 it would change the volume by −6.9 Å³, has a moment of 2.23 μB, and has 6 C at 2.34 Å.", "No site between the atoms was calculated. Each cell was relaxed again after the Cr had been pushed 0.3 Å off its place, so that no symmetry could hold it. That lowered the cell's energy by 0.27 eV for the lone Cr on C, and the results above are for that form. A lower form may still have been missed. Zero-point motion and the entropy of vibrations are left out."]}, "run_times": {"this_property": ["Choice of a supercell: 2 s on 16 vCPUs (AMD EPYC).", "r²SCAN single point (12 atoms, 972 k-points): 17 s on 4 vCPUs (AMD EPYC).", "r²SCAN single point, 2 runs (12 atoms, 972 k-points): 11 to 12 s each on 4 vCPUs (AMD EPYC).", "r²SCAN single point, 9 runs (108 atoms, spin-polarised): from 72 s (18 k-points) to 5.5 min (108 k-points) on 16 vCPUs, summing to 34 min.", "r²SCAN single point (108 atoms, 108 k-points, spin-polarised): 14 min on 32 vCPUs (Intel Xeon).", "r²SCAN relaxation in a fixed cell, 17 runs (108 atoms, 18 k-points): from 34 s (4 steps) to 8.9 min (spin-polarised, 10 steps) on 16 vCPUs, summing to 57 min.", "Together these used 32 vCPU-hours.", "Its runs, timed or not, include those on the perfect crystal, but not any shared ones behind its elements' energies and its competing phases."]}}